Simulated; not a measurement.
{"formula": "Rb2SrThS4", "space_group": "P2/m", "property": "point defect", "of": {"defect": "Th on Sr's site"}, "method": {"name": "r²SCAN+rVV10 supercell at one k-point, searched from several starting structures in PBEsol, corrected for its size, and set against HSE06's band edges", "program": "VASP 6.6.1, with our DFT code for the band edges and the permittivity, and pydefect 0.10.1 for the correction"}, "notes": ["Charges from +2 to −2 were calculated, in a supercell of 48 atoms whose images lie 11.3 Å apart. There, at one mean-value k-point, away from Γ, VASP relaxed 20 defect structures with PBEsol, and then, with r²SCAN+rVV10, the best at each charge that the defect held. A relaxation stops, often at its first step in the second functional, once it is predicted to gain under 4 meV more in the first or 8 meV in the second, and that gain is counted. One that runs out of steps may have up to 50 meV left. The size correction (after Kumagai and Oba) uses a static permittivity of 7.2 to 12.3 by axis.", "Where Th has a partly filled d or f shell, its levels are less sure, since r²SCAN misplaces such a shell. Much of the conduction-band bottom lies on Th, whose 5f levels r²SCAN+rVV10 misplaces, so the defect's levels are less sure than usual.", "The remaining notes are on the crystal's structure and ground state.", "The gap in r²SCAN+rVV10 is typically 20 to 30% too narrow, by our tests."], "caution": "Some of these results are doubtful; see the notes after them.", "values": {"host_band_gap_eV": 3.2, "stable_charges": [2, 1, 0], "further_charges_may_be_stable": true, "transition_levels": [{"charges": "+2/+1", "above_valence_band_eV": 2.55, "below_conduction_band_eV": 0.65, "kind": "electron localised at the defect"}, {"charges": "+1/0", "above_valence_band_eV": null, "below_conduction_band_eV": null}], "formation_energy_with_fermi_level_at_valence_band_top_eV": {"+2": -5.18, "+1": -2.63, "0": null}, "formation_energy_with_fermi_level_in_mid_gap_eV": -1.98, "growth_for_these_energies": {"favours_the_defect": "most", "chemical_potentials_from_elements_at_0_K_eV": {"Th": -1.16, "Sr": -1.98}, "in_equilibrium_with": ["solid SrS from the Materials Project", "solid ThS from the Materials Project"]}, "opposite_growth": {"chemical_potentials_from_elements_at_0_K_eV": {"Th": -6.84, "Sr": -4.51}, "in_equilibrium_with": ["solid SrS from the Materials Project", "solid Rb₂ThS₃ from Alexandria", "solid Rb₂S₂ from the Materials Project"], "adds_to_formation_energy_eV": 3.16}, "unpaired_electrons": {"+2": 0, "+1": 1}, "capture_of_a_carrier": {"charge_before": 1, "captures": "hole", "zero_phonon_line_eV": 2.55, "relaxation_energy_eV": 0.47, "mean_phonon_energy_meV": 27, "huang_rhys_factor": 17.1, "classical_barrier_to_nonradiative_capture_eV": 2.3, "emission_peak_if_radiative_eV": 2.08, "emission_width_at_300_K_eV": 0.38}}, "structure": {"cell": {"a": 7.405, "b": 4.277, "c": 7.987, "beta": 107.87}, "sites": [["Rb", "1a", 0, 0, 0], ["Rb", "1e", 0.5, 0.5, 0], ["Sr", "1f", 0, 0.5, 0.5], ["Th", "1g", 0.5, 0, 0.5], ["S", "2m", 0.2556, 0, 0.701], ["S", "2n", 0.2831, 0.5, 0.3007]], "relaxed_in": "r²SCAN+rVV10", "starting_structure": "a calculated one from the Alexandria database"}, "ground_state": {"method": "r²SCAN+rVV10", "program": "our DFT code", "energy_above_hull_meV_per_atom": 1, "magnetic_order": "none"}, "notes_on_the_results": {"notes": ["Aligned by the mean electrostatic potential, HSE06's valence-band top lies 0.37 eV below r²SCAN+rVV10's, and its conduction-band bottom 0.17 eV above r²SCAN+rVV10's, whose gap is 2.66 eV with the supercell's settings. These values leave out spin–orbit coupling, which hardly changes the ground state's gap. Unless it is said below, a deep level stays put while those edges move, so its depth changes by that edge's shift.", "At the level (+2/+1) the electron is localised on a pair of Th that were 4.32 Å apart. Its energy is taken from the orbital that it fills, in the distorted cell with that orbital empty, since r²SCAN would spread it out, and moves with the conduction-band bottom from r²SCAN to HSE06. The level (+1/0) isn't given: a further electron may well be held like the one before it, but this method can't show how deeply. It isn't known whether the defect can turn negative.", "At a charge of +2, it has 6 S at 2.80 to 2.86 Å, where Sr had 6 S at 2.98 Å. At a charge of +1 the defect has the localised electron. It is shared by two Th, which close from 4.32 to 4.15 Å and hold 35% and 28% of its orbital.", "These energies put the crystal 1 meV per atom above its competing phases of other formulas, which is within the functional's error, so it is taken as level with them, which narrows the chemical potentials' range or fixes them.", "At a charge of +1 the defect can capture a hole from the valence-band top, which frees 2.55 eV. The atoms then move, by 2.5 amu^½ Å in mass-weighted distance, and give 0.47 eV to phonons, so the emission peaks at 2.08 eV. Of that relaxation, 0.27 eV is the correction for the cell's size, mostly for the ions' polarisation beyond it. The motion and its forces are only those within the cell. By the forces that set off that motion, the phonons' mean energy is 27 meV, and so the Huang–Rhys factor is 17. That makes the band 0.27 eV wide at half its height in the cold, and 0.38 eV at 300 K. The two states' parabolas cross 2.3 eV up, which is the classical barrier to capture without light. Any error in HSE06's gap passes into these energies. Stiff modes rule the phonons' mean energy, so the Huang–Rhys factor is a lower bound. The hole is taken from its band's edge, though by this method it first traps itself in this crystal, by 0.19 eV, which would lower the zero-phonon line by as much. In our tests in GaN, this method's emission peaks were 0.15 to 0.9 eV too low.", "These further numbers aren't settled. By r²SCAN+rVV10's own states, at +2, +1, 0, −1 and −2, without the trapped one, (+1/0) lies 0.12 eV below the conduction-band bottom.", "These numbers aren't settled, and are only for information. With the Fermi level at the valence-band top, the formation energy came out at 0.46 eV or less at a charge of 0. A bound isn't a run's energy, but that of the next charge with a weakly bound carrier added.", "With the Fermi level at the valence-band top, the formation energy is 4.08 eV at a charge of −1. By these runs that charge is never stable, and in a larger cell the defect may not keep it.", "With the Fermi level less than 2.63 eV above the valence-band top its energy is below zero, so it would form until it had pushed the Fermi level back.", "Only the nearest neighbours are listed, so longer bonds may be left out. HSE06 often makes so wide a gap too narrow, by a few tenths of an eV or, in the widest, by over 2 eV, so levels may lie further from one edge or both than is given, and one just inside the true gap may be missed. The edges' error also passes into the formation energies of charged states, and of those with a shallow or localised carrier."], "on_the_method": {"known_error": "This sort of defect wasn't checked systematically, but donors' levels deeper than 0.1 eV were 0.4 eV from measured ones on average, and anion vacancies' 0.6 eV; formation energies were 0.5 eV off for Schottky and Frenkel pairs, nearly all in halides, and a like calculation of neutral oxygen vacancies was 0.8 eV off."}}, "run_times": {"this_property": ["Our DFT code, r²SCAN single point, 2 runs (8 atoms): 8 s (36 k-points) and 12 s (168 k-points) on 4 vCPUs.", "Our DFT code, r²SCAN single point with band energies, 3 runs (8 atoms): from 12 s (36 k-points, bands at 30 k-points) to 15 s (36 k-points, bands at 108 k-points) on 4 vCPUs, summing to 40 s.", "Our DFT code, HSE06 single point with band energies (8 atoms, 48 k-points, bands at 4 k-points): 67 s on 16 vCPUs (Intel Xeon).", "Our DFT code, r²SCAN DFPT Γ-point phonons, permittivity and Born charges with their ground state (8 atoms, 60 k-points, further k-points of its own for the field's response): 36 s on 16 vCPUs (Intel Xeon).", "pydefect, finite-size charge corrections, 24 runs: 1 to 4 s each on 4 vCPUs (AMD EPYC), summing to 60 s.", "Its runs, timed or not, include those on the perfect crystal, and any on an element, but not those behind its hull of competing phases."]}}